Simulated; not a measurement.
{"formula": "Y6RuRh5", "space_group": "Cmmm", "property": "relaxed structure and formation energy", "method": {"name": "r²SCAN", "program": "dft", "known_error": "On alloys and other crystals with few anions or none in our tests, it missed measured formation enthalpies by 0.05 eV per atom and volumes by 1.5% on average. Its competing phases and elements may have used any of our builds. Put on one zero, their energies agreed within 0.13 meV per atom in nine of ten, but about one magnetic run in fifty ended in another state."}, "notes": ["A learned potential took the relaxation's first steps, and DFT finished it. No distortion of lower symmetry was looked for, except any that an order of spins or orbitals brings, so the crystal may be unstable against one.", "The hull is built from a list of measured and predicted phases of these elements, in the same method. Most of those were relaxed by a learned potential and then loosely by DFT, which in a few left the potential's cell as it was.", "In our tests the cohesive energies of 22 transition metals missed by 0.4 eV per atom on average, and a compound carries its elements' errors in proportion.", "The states at the Fermi level are averaged over about 0.1 eV.", "A label such as Y1 counts that element's sites, in the structure's order.", "The formation energy is relative to hcp Y (ferromagnetic in r²SCAN, unlike the real metal; the moments lower that metal by about 40 meV per Y atom), hcp Ru and fcc Rh.", "Our list of phases has no other structure of this formula, so none was compared."], "values": {"formation_energy_eV_per_atom": -0.793, "energy_above_hull_meV_per_atom": 0, "cohesive_energy_eV_per_atom": 5.65, "band_gap_eV": 0.0, "states_at_fermi_level_per_eV_per_atom": 0.39, "unenhanced_sommerfeld_coefficient_mJ_per_K2_per_mol_of_atoms": 0.92, "density_g_per_cm3": 8.01, "volume_Å3_per_atom": 19.85, "magnetic_order": "none", "dimensions_of_bonding": 3, "is_polar": false, "nearest_neighbours_Å": {"Y–Ru": 2.94, "Y–Rh": 2.95}, "neighbours": {"Y1": "6 Rh (2 at 2.95, 2 at 2.96 and 2 at 2.97 Å), 2 Ru at 2.95 Å and 6 Y (1 at 3.39, 4 at 3.40 and 1 at 3.44 Å)", "Y2": "1 Ru at 2.94 Å, 7 Rh (3 at 2.95 and 4 at 2.96 Å) and 6 Y (3 at 3.40 and 3 at 3.43 Å)", "Ru": "8 Y (4 at 2.94 and 4 at 2.95 Å) and 6 Rh at 3.41 Å", "Rh1": "8 Y (4 at 2.95 and 4 at 2.96 Å), 2 Ru at 3.41 Å and 4 Rh at 3.42 Å", "Rh2": "8 Y (6 at 2.95 and 2 at 2.96 Å), 2 Ru at 3.41 Å and 4 Rh at 3.41 Å", "Rh3": "8 Y (6 at 2.96 and 2 at 2.97 Å) and 6 Rh (2 at 3.39, 2 at 3.41 and 2 at 3.42 Å)"}, "lowest_mixture_of_other_formulas": [{"formula": "YRh", "space_group": "Pm-3m", "share_of_atoms": 0.5, "formation_energy_eV_per_atom": -0.874, "structure_is_from": "the Materials Project"}, {"formula": "Y3RuRh2", "space_group": "Cmmm", "share_of_atoms": 0.5, "formation_energy_eV_per_atom": -0.706, "structure_is_from": "Alexandria"}], "energy_above_that_mixture_meV_per_atom": -3}, "structure": {"cell": {"a": 4.823, "b": 14.459, "c": 6.83}, "sites": [["Y", "4k", 0, 0, 0.2485], ["Y", "8n", 0, 0.3341, 0.2492], ["Ru", "2b", 0.5, 0, 0], ["Rh", "2c", 0.5, 0, 0.5], ["Rh", "4i", 0, 0.1666, 0], ["Rh", "4j", 0, 0.1674, 0.5]], "relaxed_in": "r²SCAN", "before_relaxation": {"source": "a calculated one from the Alexandria database", "space_group": "Cmmm", "cell": {"a": 4.865, "b": 14.605, "c": 6.828}, "sites": [["Y", "4k", 0, 0, 0.2483], ["Y", "8n", 0, 0.3343, 0.2489], ["Ru", "2b", 0.5, 0, 0], ["Rh", "2c", 0.5, 0, 0.5], ["Rh", "4i", 0, 0.1667, 0], ["Rh", "4j", 0, 0.1674, 0.5]]}}, "notes_on_the_results": {"notes": ["The relaxed crystal is itself among the listed phases, one from Alexandria.", "No lower state came from starting with parallel spins."]}, "run_times": {"relaxation_and_ground_state": ["The learned potential PET-MAD, first guess at the structure, which DFT may not use (12 atoms): 11 s on 4 vCPUs (AMD EPYC).", "r²SCAN single point, 4 runs (12 atoms): from 12 s (144 k-points, light settings) to 29 s (48 k-points, spin-polarised) on 4 vCPUs (AMD EPYC), summing to 88 s.", "r²SCAN single point (12 atoms, 420 k-points): 11 s on 16 vCPUs (AMD EPYC).", "r²SCAN relaxation, 2 runs (12 atoms, 4 steps): 12 s (160 k-points) and 19 s (420 k-points) on 16 vCPUs (AMD EPYC).", "r²SCAN single point with band energies (12 atoms, 192 k-points, bands at 190 k-points): 14 s on 16 vCPUs (AMD EPYC).", "Together these used 22 vCPU-minutes."]}}